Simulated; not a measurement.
{"material": "amorphous SiO₂/largely crystalline HfO₂ with an oxide layer of 50% Pa and 50% Ta, at 3.6×10¹⁴ cations/cm²", "family": "thinner and thicker dipole layers between amorphous silica and largely crystalline hafnia", "design": {"dopant": "Ta", "codopant": "Pa", "share": 50, "cations": 4}, "added_cations_1e14_per_cm2": {"Pa": 1.81, "Ta": 1.81}, "method": "Learned potentials made this structure. NEP89 quenched the two films, and PET-MAD relaxed them, and then, with every mass set to 25 u, melted the middle of the stack at 5000 K, held it at 3200 K for 4.5 ps, cooled it to 1400 K in 9 ps and then to 100 K, and relaxed it. r²SCAN at 500 eV (PAW, Γ point, dipole correction) then relaxed it for up to 12 steps, towards 0.12 eV/Å. Atoms tagged 0 stayed where the potentials put them, and those tagged 2 moved as one body. The undoped stacks' and crystalline oxides' values were calculated beforehand in the DFT code, with the same PAW files. A threshold shift is the vacuum step of a blank, which is the same stack with a layer of HfO₂, less this stack's. The blank's layer has as many cations as this one. What HSE06 adds to the blank is taken from a blank with eight. No cell was tested for whether bonds still join the silica to the hafnia.", "check_against_measurements": "At this dose the method failed its check. With La, Al and Y, mean shifts from the blank were 0.165 V off, where predicting no shift gives 0.166, though the three came out in the measured order. From the stack with no layer, which wasn't the check's zero, they were 0.05 V off. The measured values were interpolated or scaled from other doses, and the other elements and quantities are unchecked at this one. No measured shift was compared for Pa. Measured with Ta alone, in other stacks: about +0.1 V from a cap of unknown dose (Sato et al., VLSI Symposium 2008).", "limits": "There is no silicon channel, gate metal or fixed charge, and the layer was put at the interface by hand. The potentials have no explicit long-range electrostatics. PET-MAD's energies favour large dipoles more than r²SCAN's do, so it probably exaggerates differences between layers. The slab's free faces can set its gap. The melt's height is fixed by an assumed volume for each oxide, which the added thickness mostly repeats.", "note": "This is one small glass. Its step scatters from glass to glass by 0.6 to 1.2 V, depending on the layer, so only the mean of many is a prediction. A state's shares are as the DFT code divides it among the atoms, and another division would give other shares.", "zero_of_the_shifts": "The blank only adds HfO₂ to HfO₂, which should shift nothing, yet its vacuum step lies 0.21 ± 0.05 V from that of the stack with no layer, for an unknown cause. So the zero of these shifts is unsure by about that much, and those from the blank were mostly more negative than the measured ones.", "threshold_shift_of_all_cells_V": {"mean": -0.216, "standard_error": 0.064, "cells": 125, "mean_from_the_stack_with_no_layer": -0.003}, "r2SCAN": {"vacuum_step_hafnia_less_silica_eV": -1.232, "slab_gap_eV": 3.135, "highest_filled_state_shares": {"Si": 0.0, "O": 0.95, "Hf": 0.05, "Ta": 0.0, "Pa": 0.0}, "lowest_empty_state_shares": {"Si": 0.0, "O": 0.1, "Hf": 0.0, "Ta": 0.0, "Pa": 0.89}, "threshold_shift_V": -0.932, "largest_force_left_eV_per_angstrom": 0.115, "dopants": {"Pa": {"effective_coordination_number": 5.54, "oxygen_bond_angstrom": 2.172, "share_of_its_oxygens_on_Si": 0.18, "share_of_its_oxygens_on_Hf": 0.55}, "Ta": {"effective_coordination_number": 4.1, "oxygen_bond_angstrom": 1.87, "share_of_its_oxygens_on_Si": 0.12, "share_of_its_oxygens_on_Hf": 0.5}}, "Si_O_Si_bridges": 45, "oxygens_on_one_Si": 5, "O_O_bonds": 0}, "structure_from_the_learned_potentials": {"cell_angstrom": [10.5, 10.5, 28.0], "elements": "Si Si O O Si O Si O O O O O Si O O O Si O O O O Si O O Si O O O O O Si O O O O O O Si O O Si O O O Si O O O O O O Si O Si O O O Si O Si Si O Si Si Si Si Si O Si O Si O O O O Hf O Hf O O Hf O O Hf Hf Hf O Hf Hf O Hf O O O O O O O O Hf Hf O O O Hf Hf O Hf O O O O O Hf O O Hf Hf O O O Hf O O O O O Hf O O O Hf Hf O O O O Hf Hf Hf O O O O Ta O O O O O O Pa Pa O O O Ta O", "tags": "11101100101010010100111100111001100011101110011100100000011110100000011022212222111112112111122221212221221222112112221111211121112221221121212111111111111111", "positions_angstrom": [[9.881, 7.356, 11.514], [9.637, 4.374, 11.261], [9.618, 7.697, 9.91], [8.092, 8.083, 7.659], [0.099, 2.511, 8.942], [8.386, 7.588, 12.157], [3.524, 4.917, 7.684], [3.116, 3.634, 6.74], [1.552, 9.606, 9.761], [4.098, 6.416, 5.192], [4.086, 3.233, 11.258], [0.769, 2.7, 5.763], [1.623, 8.357, 13.588], [2.774, 8.664, 6.162], [2.64, 6.227, 7.325], [7.623, 1.482, 9.653], [5.498, 5.743, 5.824], [10.469, 3.559, 10.158], [1.29, 6.825, 5.236], [4.812, 10.078, 5.756], [3.867, 8.485, 10.311], [4.271, 4.683, 10.522], [10.342, 5.798, 11.541], [3.496, 0.634, 10.634], [6.309, 0.128, 5.95], [5.06, 5.32, 7.331], [5.605, 7.966, 12.261], [3.993, 6.006, 11.445], [3.285, 4.658, 9.251], [6.863, 2.955, 7.394], [2.055, 2.389, 6.719], [5.155, 2.004, 9.157], [3.064, 8.146, 12.796], [10.346, 6.828, 7.578], [1.585, 2.335, 8.277], [8.13, 5.674, 8.672], [0.066, 9.804, 7.406], [7.31, 0.683, 11.045], [5.861, 1.262, 11.598], [6.619, 6.899, 5.768], [0.411, 10.223, 8.819], [10.289, 1.023, 9.54], [6.773, 7.026, 10.253], [3.594, 10.123, 8.191], [2.75, 7.057, 5.931], [8.064, 4.66, 10.992], [5.779, 4.684, 9.927], [7.164, 9.581, 10.792], [6.418, 1.572, 5.191], [9.166, 7.465, 5.336], [8.35, 0.925, 12.226], [3.431, 10.082, 6.585], [10.021, 4.987, 5.826], [7.791, 7.989, 6.051], [2.642, 0.963, 6.221], [6.151, 4.342, 5.217], [6.517, 0.387, 7.535], [4.108, 7.642, 11.689], [0.485, 8.13, 12.383], [3.169, 9.825, 9.722], [4.618, 1.801, 10.678], [9.66, 3.036, 7.746], [7.152, 5.491, 9.943], [9.029, 7.041, 8.498], [10.364, 6.546, 5.966], [6.956, 3.012, 5.76], [6.589, 1.735, 8.421], [8.534, 3.008, 5.364], [9.867, 3.431, 6.172], [9.587, 3.574, 12.659], [7.0, 8.107, 11.432], [7.341, 9.453, 5.498], [5.962, 7.373, 22.803], [8.355, 9.122, 20.795], [3.155, 0.372, 22.75], [5.29, 3.898, 17.201], [5.634, 2.123, 20.992], [9.772, 0.369, 21.281], [5.962, 0.373, 22.803], [3.105, 9.124, 20.793], [0.682, 7.272, 16.585], [9.541, 0.307, 19.215], [1.647, 3.878, 18.817], [2.801, 2.091, 18.586], [0.247, 3.803, 17.293], [7.106, 9.122, 22.38], [6.788, 5.334, 17.529], [8.357, 1.898, 18.677], [4.52, 7.373, 21.276], [7.491, 8.23, 16.736], [5.701, 7.358, 17.598], [9.587, 7.381, 19.238], [7.093, 7.47, 19.029], [5.634, 5.622, 20.991], [3.104, 2.124, 20.794], [0.713, 0.369, 22.806], [3.104, 5.626, 20.794], [4.707, 9.157, 17.396], [8.403, 3.874, 22.755], [8.394, 5.798, 18.707], [1.858, 5.62, 22.381], [5.962, 3.874, 22.805], [0.383, 9.121, 20.993], [1.804, 7.124, 14.708], [7.107, 5.622, 22.381], [1.858, 2.12, 22.381], [6.052, 0.502, 15.533], [7.107, 2.122, 22.381], [0.712, 3.871, 22.809], [3.153, 3.872, 22.749], [4.247, 7.369, 19.19], [7.384, 9.031, 13.96], [8.354, 2.124, 20.797], [3.69, 6.035, 15.402], [5.446, 7.076, 15.451], [3.154, 7.373, 22.752], [9.77, 7.37, 21.281], [4.521, 3.874, 21.277], [4.24, 0.464, 19.157], [9.27, 3.868, 19.05], [1.591, 2.225, 16.77], [2.767, 5.653, 18.712], [0.382, 5.62, 20.994], [9.596, 2.125, 17.183], [4.262, 5.854, 17.321], [2.061, 8.943, 16.713], [0.382, 2.121, 20.996], [5.504, 0.578, 17.464], [4.176, 2.099, 17.116], [1.919, 5.518, 16.689], [0.714, 7.37, 22.806], [1.859, 9.119, 22.38], [9.77, 3.87, 21.282], [1.72, 7.353, 18.568], [8.404, 7.373, 22.756], [8.404, 0.371, 22.754], [7.59, 2.847, 14.78], [8.535, 9.035, 18.627], [4.522, 0.374, 21.278], [2.978, 9.08, 18.582], [5.633, 9.123, 20.99], [9.864, 5.747, 17.305], [8.354, 5.624, 20.796], [10.229, 4.102, 15.314], [8.77, 4.136, 14.263], [10.048, 9.062, 17.2], [1.354, 9.746, 14.332], [9.571, 7.498, 15.161], [6.645, 2.485, 17.753], [4.263, 3.909, 19.017], [9.473, 0.47, 15.096], [0.712, 0.21, 16.382], [7.622, 0.673, 14.27], [7.74, 5.699, 14.294], [7.194, 0.096, 18.401], [4.493, 4.305, 15.336], [7.747, 7.545, 14.995], [1.798, 0.304, 18.474]]}, "structure_after_r2SCAN": {"cell_angstrom": [10.5, 10.5, 28.0], "elements": "Si Si O O Si O Si O O O O O Si O O O Si O O O O Si O O Si O O O O O Si O O O O O O Si O O Si O O O Si O O O O O O Si O Si O O O Si O Si Si O Si Si Si Si Si O Si O Si O O O O Hf O Hf O O Hf O O Hf Hf Hf O Hf Hf O Hf O O O O O O O O Hf Hf O O O Hf Hf O Hf O O O O O Hf O O Hf Hf O O O Hf O O O O O Hf O O O Hf Hf O O O O Hf Hf Hf O O O O Ta O O O O O O Pa Pa O O O Ta O", "tags": "11101100101010010100111100111001100011101110011100100000011110100000011022212222111112112111122221212221221222112112221111211121112221221121212111111111111111", "positions_angstrom": [[9.852, 7.338, 11.508], [9.623, 4.344, 11.268], [9.614, 7.7, 9.904], [8.092, 8.083, 7.659], [0.099, 2.5, 8.938], [8.353, 7.588, 12.124], [3.524, 4.917, 7.684], [3.116, 3.634, 6.74], [1.514, 9.576, 9.708], [4.098, 6.416, 5.192], [4.061, 3.223, 11.245], [0.769, 2.7, 5.763], [1.582, 8.248, 13.634], [2.774, 8.664, 6.162], [2.64, 6.227, 7.325], [7.599, 1.475, 9.674], [5.498, 5.743, 5.824], [10.463, 3.532, 10.165], [1.29, 6.825, 5.236], [4.812, 10.078, 5.756], [3.808, 8.486, 10.336], [4.265, 4.672, 10.513], [10.308, 5.78, 11.525], [3.419, 0.646, 10.599], [6.309, 0.128, 5.95], [5.06, 5.32, 7.331], [5.574, 7.98, 12.246], [3.993, 5.995, 11.434], [3.272, 4.662, 9.246], [6.863, 2.955, 7.394], [2.055, 2.389, 6.719], [5.136, 1.996, 9.132], [3.03, 8.077, 12.838], [10.346, 6.828, 7.578], [1.585, 2.335, 8.277], [8.13, 5.674, 8.672], [0.04, 9.803, 7.352], [7.245, 0.649, 11.041], [5.785, 1.206, 11.561], [6.619, 6.899, 5.768], [0.37, 10.198, 8.775], [10.267, 1.004, 9.501], [6.729, 6.987, 10.245], [3.594, 10.123, 8.191], [2.75, 7.057, 5.931], [8.05, 4.618, 10.978], [5.77, 4.648, 9.913], [7.112, 9.552, 10.743], [6.418, 1.572, 5.191], [9.166, 7.465, 5.336], [8.221, 0.841, 12.288], [3.431, 10.082, 6.585], [10.021, 4.987, 5.826], [7.791, 7.989, 6.051], [2.642, 0.963, 6.221], [6.151, 4.342, 5.217], [6.517, 0.387, 7.535], [4.072, 7.628, 11.7], [0.453, 8.082, 12.413], [3.125, 9.817, 9.707], [4.567, 1.789, 10.642], [9.66, 3.036, 7.746], [7.142, 5.459, 9.932], [9.029, 7.041, 8.498], [10.364, 6.546, 5.966], [6.956, 3.012, 5.76], [6.589, 1.735, 8.421], [8.534, 3.008, 5.364], [9.867, 3.431, 6.172], [9.592, 3.547, 12.668], [6.965, 8.083, 11.401], [7.341, 9.453, 5.498], [5.81, 7.21, 22.884], [8.202, 8.959, 20.877], [3.002, 0.209, 22.832], [5.188, 3.744, 17.293], [5.481, 1.96, 21.073], [9.619, 0.206, 21.362], [5.809, 0.21, 22.885], [2.953, 8.961, 20.875], [0.564, 7.112, 16.644], [9.41, 0.138, 19.297], [1.529, 3.734, 18.876], [2.693, 1.944, 18.662], [0.106, 3.616, 17.379], [6.954, 8.959, 22.462], [6.696, 5.176, 17.606], [8.237, 1.724, 18.763], [4.368, 7.21, 21.358], [7.398, 8.069, 16.867], [5.601, 7.201, 17.719], [9.459, 7.234, 19.313], [6.97, 7.298, 19.143], [5.481, 5.459, 21.072], [2.952, 1.961, 20.875], [0.56, 0.206, 22.888], [2.952, 5.463, 20.876], [4.596, 8.994, 17.474], [8.25, 3.711, 22.836], [8.293, 5.635, 18.795], [1.706, 5.457, 22.463], [5.809, 3.711, 22.886], [0.23, 8.958, 21.075], [1.729, 6.992, 14.722], [6.955, 5.459, 22.463], [1.705, 1.958, 22.463], [6.0, 0.347, 15.621], [6.954, 1.959, 22.463], [0.56, 3.708, 22.891], [3.001, 3.71, 22.831], [4.115, 7.211, 19.268], [7.335, 8.851, 14.093], [8.202, 1.961, 20.878], [3.601, 5.875, 15.493], [5.416, 6.898, 15.542], [3.002, 7.21, 22.834], [9.618, 7.207, 21.363], [4.369, 3.711, 21.358], [4.116, 0.312, 19.226], [9.134, 3.687, 19.122], [1.481, 2.068, 16.857], [2.646, 5.503, 18.79], [0.23, 5.458, 21.076], [9.51, 1.909, 17.278], [4.171, 5.695, 17.406], [1.943, 8.77, 16.792], [0.229, 1.958, 21.078], [5.39, 0.416, 17.544], [4.074, 1.95, 17.191], [1.848, 5.4, 16.725], [0.562, 7.208, 22.888], [1.706, 8.956, 22.462], [9.618, 3.707, 21.364], [1.596, 7.185, 18.651], [8.251, 7.21, 22.837], [8.251, 0.208, 22.835], [7.539, 2.657, 14.691], [8.428, 8.876, 18.706], [4.369, 0.211, 21.36], [2.852, 8.909, 18.65], [5.48, 8.96, 21.072], [9.814, 5.573, 17.447], [8.202, 5.462, 20.878], [10.073, 3.954, 15.414], [8.692, 4.008, 14.262], [9.959, 8.927, 17.264], [1.294, 9.612, 14.428], [9.422, 7.235, 15.292], [6.54, 2.327, 17.818], [4.142, 3.747, 19.096], [9.371, 0.279, 15.191], [0.624, 0.059, 16.457], [7.548, 0.489, 14.338], [7.622, 5.535, 14.304], [7.07, -0.062, 18.482], [4.4, 4.159, 15.417], [7.582, 7.345, 15.126], [1.691, 0.149, 18.516]]}, "run_times": ["melt and quench of 2 cells with the learned potential PET-MAD, 64 runs (158 atoms): 1,996 to 6,061 s each on 4 vCPUs (AMD EPYC, Intel Xeon).", "r²SCAN relaxation, 128 runs (158 atoms): 222 to 3,724 s each on 16 vCPUs (AMD EPYC, Intel Xeon).", "HSE06 single point, 4 runs (158 atoms): 370 to 707 s each on 16 vCPUs (AMD EPYC, Intel Xeon)."]}